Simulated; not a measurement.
{"film": "amorphous In–Zn oxide (In:Zn = 1:5)", "defect": "one added H", "series": "Added H atoms in amorphous In–Zn oxide (In:Zn = 1:5), from site to site", "method": "Plane-wave PAW DFT in our DFT code, at the one k-point (¼, ¼, ¼) and at the film's own fixed lattice. r²SCAN found the structures, with the middle of a smooth cutoff at 330 eV in the searches and then at 540 eV. HSE06, DD-PBE0 and HISS are single points at those structures, at 510 eV. DD-PBE0 has 1/ε∞ = 0.253 of exact exchange, by the film's calculated ε∞, and HISS is a double range-separated hybrid. An even number of electrons was relaxed without spin, and then tested for a lower magnetic state in r²SCAN, but in the hybrids only at saddles with a narrow gap. \"HSE06, relaxed\" is no single point, but has each structure converged again in HSE06. At each charge DFT relaxed starting structures about the site, and for a full shell that stayed there a learned potential proposed more. The lowest form at the site was taken, which needn't be the lowest in the cell. Where hops were searched, it then settled, step by step, into any lower minimum that it reaches with its electrons kept, either over less than 0.2 eV or, if that minimum is no hop away, by a way no higher than its lowest hop. Values are for the settled form unless they say otherwise. H was searched throughout one sphere, of radius 3.5 Å about an O, so its forms lie at different places. At +1 it's a hydroxyl. At −1 it was searched as H⁻ on metal, and separately as a hydroxyl beside two electrons that metals trap within 4.2 Å of the H, and a level takes the lower of those in each method unless it says otherwise. That second search mostly began by drawing two metals together as the O between them made way. It had no learned potential, hops or settling, so how fast its form arises is unknown, and charge 0 wasn't started from it. A formation energy has the Fermi level at the conduction edge, counts O from ½O₂ and H from ½H₂ at rest, and has Kumagai and Oba's correction for a charge's images. A level (q/q′) is the Fermi level at which those charges tie. Levels are counted from the same method's conduction edge in the perfect cell, with its atoms at rest, so a negative one is in the gap and a positive one in the band. That edge is at Γ, from a 2×2×2 mesh. Electrons that spread over more than a quarter of the atoms are the band's, and give no value. Atoms' shares and charges, lengths and harmonic wavenumbers are r²SCAN's. A free energy adds the ideal gas and three modes for each atom that comes or goes, and no other change in the film's vibrations or edges. To see whether the glass itself had relaxed, each full shell's form was undone, with any missing O put back in the best of up to 25 holes. A form one hop away wasn't, and may include such a gain. It's the end of one of the lowest few hops, and others may end lower. In, Ga and Zn count as bonded to O within 2.65, 2.35 and 2.5 Å, and to H within 2.45, 2.2 and 2.25. A bond to O is broken or made if it passes that by 0.15 Å on both sides. Coordinates are in Å from the O, the vacant site, the H or the middle of two H.", "film's_making": "The film is modelled by 6 cubic, periodic and stoichiometric cells of 150 atoms, with no surface and no hydrogen of their own. A learned potential cooled each from a melt, at 30 K/ps from 1,900 to 700 K, at no pressure. Most compositions were cooled more slowly, but those like this one then tend to crystallise. 2 more of this film's cells were dropped for beginning to crystallise. r²SCAN relaxed the cells to zero pressure, though a cube keeps a shear stress of about 1 GPa, and aged them: it put a vacancy (neutral, and +2) or a proton at each O, or a hydride beside each metal atom, relaxed, undid that and relaxed again, and kept any form that was over 0.04 eV lower with no O–O or metal–metal bond. A wider search can still find lower ones. A sputtered or ALD film isn't made so, and its structure may differ.", "known_errors": "At 34 sites r²SCAN's search was repeated with twice the effort and another seed. Of their 60 forms, 49 kept their energy within 0.05 eV. Seven came out lower, by up to 0.4 eV (about 30% of r²SCAN's gap), and four higher, by up to 0.75. Forms in five compositions were relaxed again in cells eight times as large, in r²SCAN at the lower cutoff and with no new search. Some bare vacancies then gave their electrons to the band, and fell by 0.4 to 1.5 eV (30% of r²SCAN's gap or more), so the small cell can hold forms that a film wouldn't. They were all three neutral ones whose filled level lay within 0.3 eV of the conduction edge, three of 13 from there to 0.7, and seven of nine at +1 within 0.6, but none of 13 deeper forms. With electrons kept at the defect, 39 levels moved by 0.05 eV (root mean square; 4% of that gap), and 81 formation energies by 0.06, but 20 others, in which more than five atoms move over 0.5 Å, by 0.18 (15%). At the same structures, 16 r²SCAN levels differed in VASP by 0.04 eV, and 40 formation energies by 0.07 (root mean squares; 3 and 5% of the gap). From each method's conduction edge, 29 levels lay on average 0.57 eV higher in r²SCAN than in the RPA with G₀W₀'s edge, and 0.40 higher in HSE06 (19 and 14% of G₀W₀'s gap). DD-PBE0's and HISS's differed from the RPA's by 2 and 5% of it (root mean squares), though their gaps are 17% wider. Those tests were made before the hydroxyl was searched at −1. With about twice the starts its energy stayed within 0.05 eV at 17 of 24 sites, fell at six, by up to 0.3 eV (about 25% of r²SCAN's gap), and rose at one, by 0.4. A site then also starts from the whole cell's other minima, which lowered about one in eight, by a median of 0.3 eV and up to 1.2. Others may be missed by as much. In cells eight times as large, 20 forms with two electrons trapped beside one H were relaxed again too. Five of the nine whose filled level lay over r²SCAN's conduction edge or within 0.3 eV of it gave them to the band, but none of 11 deeper ones. With their electrons kept, their levels moved by 0.05 eV (root mean square; 3% of r²SCAN's gap). With the hydroxyl, 13 r²SCAN levels differed in VASP by 0.02 eV (2% of the gap), and 11 lay on average 0.57 eV over the RPA's, HSE06's 0.36 over, DD-PBE0's 0.04 under and HISS's 0.06 over (19, 12, 1 and 2% of G₀W₀'s gap). The correction for images puts its whole charge at the H, which by a model of two point charges lowers its level by about 0.02 eV.", "lab_check": "We found no measured thermodynamic level or formation energy of this defect in an amorphous film, so those and their trends with composition are unchecked. r²SCAN and HSE06 make H a shallow donor in crystalline ZnO, In₂O₃ and β-Ga₂O₃, as H or muonium is observed to be, while DD-PBE0 and HISS put its (+1/−1) level 0.3 eV under β-Ga₂O₃'s conduction edge. In dense amorphous InGaZnO₄ each method makes the lowest H⁺ stabler than the lowest H⁻ up to the conduction edge, in all eight cells, and in HSE06 no neutral atom was stable at any of 58 sites, as measured carriers and muons imply. A hydroxyl beside two trapped electrons, which was searched after that check, is stabler than the cell's lowest H⁺ at the edge in one of them in DD-PBE0 and HISS, and in none in r²SCAN or HSE06. With no bar set, H⁻'s filled level there (at the 50 or so sites where it stood out from the valence band) was on average 27% shallower in HSE06 than a measured state that grows with H but may be OH's, and 3 to 6% deeper in HISS and DD-PBE0. Five of hydrogen's harmonic wavenumbers in crystalline ZnO and In₂O₃ were 5.3% from measured ones in r²SCAN (root mean square, with the stretches' anharmonicity taken out), which just misses our bar of 5%. HSE06's gap of amorphous InGaZnO₄ is 21% under measured ones, and DD-PBE0's and HISS's are 8 to 9% over.", "cell": {"atoms": "In12 Zn60 O78", "side_Å": 12.31, "film's_density_g/cm³": 5.92}, "site": "cell 1, site 141, an O that was chosen at random, apart from its cell's others", "cell's_gap_eV": {"r²SCAN": 0.92, "HSE06": 2.04, "DD-PBE0": 2.76, "HISS": 2.92, "HSE06, relaxed": 2.07}, "calculated_static_permittivity_in_the_correction": 12.1, "charges": [{"charge": "+1", "starting_structures": "60, of which 15 went to another place or bonding", "hydrogen_is": "a hydroxyl", "hydrogen": [{"nearest_O_Å": 0.991, "next_O_Å": 1.79, "between_those_O_Å": 2.76, "nearest_O's_metals": "Zn at 2.01 Å (4 O), Zn at 2.08 Å (5 O), In at 2.25 Å (5 O)", "Bader_charge_e": 0.62}], "from_the_chosen_site_Å": 2.67, "film's_change": {"furthest_move": "O by 1.27 Å", "move_over_0.5_Å": "7 O, 3 In and 5 Zn", "bonds_broken": "2 In–O and 3 Zn–O", "bonds_made": "4 In–O and 3 Zn–O"}, "atoms_within_3.5_Å_xyz": "H 0.00 0.00 0.00; O 0.21 0.96 0.13; O -0.39 -1.62 -0.63; Zn -0.33 1.69 -1.66; O 2.61 -0.64 -0.32; In 2.42 1.35 0.29; Zn -2.50 -0.87 -0.96; Zn -0.35 2.22 1.68; In 1.63 -2.36 0.44; O -1.99 0.74 -2.07; Zn -1.41 -2.66 0.78; O -2.81 -1.37 1.11", "H's_wavenumbers_cm⁻¹": [3219, 1024, 977], "formation_energy_eV": {"r²SCAN": -1.5, "HSE06": -1.29, "DD-PBE0": -0.98, "HSE06, relaxed": -1.27}, "of_which_the_images'_correction_in_r²SCAN_eV": 0.1}, {"charge": "0", "searched_without": "any start from the hydroxyl beside trapped electrons, which with one electron may be a form too, and the lowest", "starting_structures": "2, of which 1 gave electrons to the conduction band", "hydrogen_is": "H on metal", "hydrogen": [{"nearest_O_Å": 2.267, "its_metals": "Zn at 1.67 Å (3 O), Zn at 1.68 Å (3 O)", "Bader_charge_e": -0.34}], "from_the_chosen_site_Å": 2.06, "film's_change": {"furthest_move": "O by 0.89 Å", "move_over_0.5_Å": "2 O and 1 Zn", "bonds_broken": "3 Zn–O", "bonds_made": "1 Zn–O"}, "formation_energy_eV": {"r²SCAN": 2.38, "HSE06": 3.02, "DD-PBE0": 3.05, "HISS": 3.35}}, {"charge": "−1", "searched_as": "H⁻ on metal", "starting_structures": "45, of which 5 went to another place or bonding and 7 gave electrons to the conduction band", "hydrogen_is": "H on metal", "hydrogen": [{"nearest_O_Å": 2.285, "its_metals": "Zn at 1.66 Å (3 O), Zn at 1.67 Å (3 O)", "Bader_charge_e": -0.43}], "from_the_chosen_site_Å": 1.99, "film's_change": {"furthest_move": "O by 0.92 Å", "move_over_0.5_Å": "2 O and 1 Zn", "bonds_broken": "3 Zn–O", "bonds_made": "1 Zn–O"}, "atoms_within_3.5_Å_xyz": "H 0.00 0.00 0.00; Zn 0.52 -0.75 -1.38; Zn -1.57 0.42 0.38; O 1.37 -1.10 1.46; O -0.75 0.35 -2.47; O -1.16 2.39 0.08; In 1.59 0.91 1.96; O -1.61 -0.09 2.31; In -0.35 -1.90 2.26; Zn -0.61 2.25 -1.89; O -1.89 -2.34 0.69; O 2.47 1.89 0.30; O 2.52 -0.82 -1.73; O 0.52 -2.73 -1.64; O -3.24 0.00 -0.54", "H's_wavenumbers_cm⁻¹": [1620, 1088, 548], "highest_filled_Kohn–Sham_level_with_over_8%_on_H,_where_near_or_over_the_valence_edge_eV": {"HSE06": -1.76, "DD-PBE0": -2.48, "HISS": -2.59, "HSE06, relaxed": -1.77}, "formation_energy_eV": {"r²SCAN": 1.57, "HSE06": 1.45, "DD-PBE0": 1.13, "HISS": 1.12, "HSE06, relaxed": 1.43}, "of_which_the_images'_correction_in_r²SCAN_eV": 0.11, "to_add_for_a_free_energy_eV": {"for its H, against 0.05 bar of H₂": {"100 °C": 0.32}}}, {"charge": "−1", "searched_as": "a hydroxyl beside two trapped electrons", "starting_structures": "103, of which 60 gave electrons to the conduction band, 13 went to another place or bonding and 3 trapped their charge elsewhere in the film", "hydrogen_is": "a hydroxyl", "hydrogen": [{"nearest_O_Å": 0.996, "next_O_Å": 1.63, "between_those_O_Å": 2.62, "nearest_O's_metals": "Zn at 1.95 Å (4 O), In at 2.23 Å (5 O)", "Bader_charge_e": 0.6}], "trapped_electrons": {"of_the_highest_filled_level": "Zn with 3 O has 19% (and gains 0.56 e), Zn with 3 O has 16% (and gains 0.40 e)", "closest_of_those_metals": "Zn–Zn at 2.48 Å, against 3.35 in the perfect film"}, "from_the_chosen_site_Å": 3.19, "film's_change": {"furthest_move": "O by 1.86 Å", "move_over_0.5_Å": "2 O and 1 Zn", "bonds_broken": "2 Zn–O", "bonds_made": "1 Zn–O"}, "atoms_within_3.5_Å_xyz": "H 0.00 0.00 0.00; O -0.95 -0.19 -0.23; O 1.47 0.43 0.58; Zn -1.41 -1.69 0.93; Zn 0.72 0.71 2.30; In -1.78 1.89 -0.20; Zn 2.58 -0.58 -0.62; O -0.88 1.86 1.80; In 1.79 2.27 -0.35; O -0.16 2.95 -1.05; O 2.25 1.01 -1.95; O -0.03 -3.04 1.42", "H's_wavenumbers_cm⁻¹": [3066, 1208, 912], "trapped_electrons'_Kohn–Sham_level_eV": {"r²SCAN": 0.01, "HSE06": -0.58, "DD-PBE0": -1.25, "HISS": -1.05, "HSE06, relaxed": -0.6}, "formation_energy_eV": {"r²SCAN": 0.42, "HSE06": 0.21, "DD-PBE0": -0.11, "HISS": -0.02, "HSE06, relaxed": 0.18}, "of_which_the_images'_correction_in_r²SCAN_eV": 0.1, "relaxed_at_+1,_in_r²SCAN_at_the_lower_cutoff": {"over_the_form_given_at_+1_eV": 1.09, "film's_furthest_atom_from_its_first_place_Å": 1.48}}], "level_(+1/−1)_from_the_conduction_edge_eV": {"r²SCAN": 0.96, "HSE06": 0.75, "DD-PBE0": 0.44, "HISS": 0.46, "HSE06, relaxed": 0.72}, "that_level_with_each_form_at_−1_eV": {"searched as H⁻ on metal": {"r²SCAN": 1.54, "HSE06": 1.37, "DD-PBE0": 1.05, "HISS": 1.03, "HSE06, relaxed": 1.35}, "searched as a hydroxyl beside two trapped electrons": {"r²SCAN": 0.96, "HSE06": 0.75, "DD-PBE0": 0.44, "HISS": 0.46, "HSE06, relaxed": 0.72}}, "stable_charge_at_the_conduction_edge,_before_any_hop": {"r²SCAN": "+1", "HSE06": "+1", "DD-PBE0": "+1", "HISS": "+1", "HSE06, relaxed": "+1"}, "those_methods_agree_on_it": true, "notes": ["At charge +1, the film doesn't go back once the defect is undone, but in r²SCAN stays 0.08 eV over where it began.", "At charge 0, in relaxed HSE06, the electrons lie in the conduction band, so there is no value.", "At charge 0, the program warns of gap_may_close in relaxed HSE06.", "At charge 0, relaxing in HSE06 led to another structure, with a move of 2.3 Å, so that has no value.", "In the second form at −1, in r²SCAN, the highest filled level lies over the conduction edge or within 0.3 eV of it, so in a larger cell the band may take its electrons."], "note_on_the_runs": "A run of rough relaxations has up to four, with the time of all and the steps of the longest.", "run_times": ["rough r²SCAN relaxations of a search, in our DFT code, 60 runs (150 to 151 atoms): 63 to 2,145 s each on 4 vCPUs (AMD EPYC, Intel Xeon).", "relaxations with a learned potential, and not DFT, 2 runs (151 atoms): 5 to 6 s each on one shared H100.", "r²SCAN relaxation and single point, in our DFT code, 5 runs (150 to 151 atoms): 129 to 544 s each on 8 vCPUs (AMD EPYC, Intel Xeon).", "single points in HSE06, DD-PBE0, HISS, with the search for lower states, in our DFT code, 3 runs (151 atoms): 36 to 135 s each on one H100.", "HSE06 relaxation and single point, in our DFT code, 3 runs (151 atoms): 22 to 73 s each on one H100.", "r²SCAN force constants by finite differences, in our DFT code, 3 runs (151 atoms): 199 to 651 s each on 8 vCPUs (Intel Xeon).", "the molecule H₂ in each method, in our DFT code (2 atoms): 64 s on one H200.", "single points in HSE06, DD-PBE0, HISS, with the search for lower states, in our DFT code (151 atoms): 619 s on 16 vCPUs (AMD EPYC).", "HSE06 relaxation and single point, in our DFT code (151 atoms): 452 s on 16 vCPUs (Intel Xeon).", "rough r²SCAN relaxations of a search, in our DFT code (150 atoms): 7 s on one H200.", "r²SCAN relaxation and single point, in our DFT code (150 atoms): 10 s on one H200.", "single points in HSE06, DD-PBE0, HISS, with the search for lower states, in our DFT code (150 atoms): 33 s on one H200.", "HSE06 relaxation and single point, in our DFT code (150 atoms): 16 s on one H200.", "single points in r²SCAN, HSE06, DD-PBE0, HISS, with the search for lower states, in our DFT code (150 atoms): 91 s on one H200.", "single points in HSE06, with the search for lower states, in our DFT code (150 atoms): 30 s on one H200."]}